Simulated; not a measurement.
{"formula": "Hf3Si", "space_group": "Pm-3m", "property": "surface energy and work function", "of": {"face": "(1 1 0)", "termination": "half a plane of HfSi, with 2 Hf at 1.50 Å beneath it as cut"}, "method": {"name": "r²SCAN on a slab", "program": "dft", "known_error": "In our r²SCAN tests, work functions were 0.2 eV too low on average and up to 0.7 (37 faces of 16 crystals), and five elements' mean surface energies within 21% of measurement; compounds' are untested."}, "notes": ["The surface stress is rough: in our test on one face of a metal, it went from 0.8 to 1.9 N/m with the mesh and the thickness.", "The cut leaves half of one plane on each side, and a face that ends in a whole plane can have very different values.", "The cut breaks 23.5 Hf–Hf (3.01 Å) and 23.5 Hf–Si (3.01 Å) bonds per nm², for the two new faces together.", "The slab is bare and stoichiometric. A learned potential (PET-OMat) chose its cut and starting positions, from which r²SCAN relaxed it. A reconstruction may have been missed, and no other thickness was tried.", "The values leave out spin–orbit coupling."], "caution": "The crystal's structure or ground state is in some doubt; see the notes after the results.", "values": {"surface_energy_J_per_m2": 1.9, "work_function_eV": 3.71, "tensile_surface_stress_averaged_over_directions_N_per_m": 2.6, "outer_atoms_move_out_from_slab_middle_A": {"Hf": -0.05, "Si": -0.28}}, "structure": {"cell": {"a": 4.253}, "sites": [["Hf", "3c", 0, 0.5, 0.5], ["Si", "1a", 0, 0, 0]], "relaxed_in": "r²SCAN", "starting_structure": "a guess, made by putting other elements into a known structure and scaling its cell", "slab": {"atoms": 40, "thickness_A": 15.0, "surface_cell": {"a": 6.01, "b": 8.51, "gamma": 90.0}}}, "ground_state": {"method": "r²SCAN", "program": "dft", "energy_above_hull_meV_per_atom": 307, "magnetic_order": "none"}, "notes_on_the_results": {"notes": ["Another cut of this face gives 2.0 J/m², as the mean of its two sides.", "Another cut of this face gives 1.97 J/m².", "The remaining notes are on the crystal's structure and ground state.", "Another structure of this formula, one built by analogy with a form of Hf₃Ge, in space group P4_2/n, lies 268 meV per atom below the crystal."]}, "run_times": {"this_property": ["The learned potential PET-OMat, first guess at the structure, which DFT may not use (4 atoms): 7 s on 4 vCPUs (AMD EPYC).", "The learned potential PET-OMat, screening and relaxations of candidate slabs, 3 runs (at most 112 atoms): from 30 s (1 face) to 2.3 min (8 faces) on 16 vCPUs, summing to 3.5 min.", "r²SCAN relaxation in a fixed cell, 5 runs (cell with vacuum): from 18 s (24 atoms, 36 k-points, 4 steps) to 72 s (40 atoms, 30 k-points, 5 steps) on 16 vCPUs (AMD EPYC), summing to 3.6 min.", "r²SCAN single point, 4 runs (cell with vacuum): from 16 s (24 atoms, 81 k-points) to 60 s (40 atoms, 63 k-points) on 16 vCPUs (AMD EPYC), summing to 2.5 min.", "r²SCAN single point, 5 runs: from 14 s (4 atoms, 2,704 k-points) to 99 s (16 atoms, 169 k-points, cell with vacuum) on 4 vCPUs (AMD EPYC), summing to 4.0 min.", "Together these used 2.8 vCPU-hours.", "These runs were for 5 cuts of its faces together."]}}